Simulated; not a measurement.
{"material": "amorphous Si₄₀H₃₀N₃₀ at 2.287 g/cm³", "family": "covalent amorphous films", "design": {"base": "Si", "second": "H", "second_percent": 30, "third": "N", "third_percent": 30, "fourth": null, "fourth_percent": 0, "packing": 91}, "nominal_atomic_percent": {"H": 30.0, "N": 30.0, "Si": 40.0}, "method": "One cell of this glass, which learned potentials quenched from the melt and DFT then relaxed. One cell's values scatter about the glass's. Springs hindered gas molecules from forming while it was hot, and where there is Si they also hinder any O from bonding to C or H. The density is an input. So fast a quench leaves far more dangling bonds than a real film has, and the composition may really crystallise or unmix. VASP then calculated the cells in r²SCAN+rVV10 at one k-point, without spin. A cell counts as relaxed if no force is over 0.15 eV/Å. A learned potential proposes how the ions follow a strain or a field, and directions in which it slides are pinned. That can leave one cell's modulus a fifth too high. The moduli are Voigt's averages, an upper bound. Neighbours are counted within 0.4 Å of the sum of their covalent radii but not across four-membered rings, and their means are over the atoms other than hydrogen. The mean bond length averages each kind of bond's median, and leaves out bonds to hydrogen. The formation energy is from the elements' crystals and molecules, whose runs had their own cutoff and k-meshes, with no correction. The electrons' responses are plain r²SCAN's. The spectrum is of independent electrons on a finer mesh, with the empty bands raised by HSE06's shift. The index is at 633 nm, from ε∞ in a finite field, with that spectrum's dispersion. A defect's absorption can pull a cell's index below √ε∞.", "check_against_measurements": {"summary": "Against measurements on deposited films, at their measured densities, this method's mean error, and its root-mean-square error in a change, were: Young's modulus 15% high and 31% (9 cases, and 4 with no value); index 31% high and 76% (10 cases, and 7 with no value); dielectric constant κ 4% low and 23% (13 cases, and 1 with no value). Over amorphous materials of all sorts, they were 1% high and 2% for 50 bond lengths, and 1% high and 13% for 53 coordination numbers. The index did no better than predicting no change. No formation energy or thermal conductivity was compared.", "properties": {"Young's modulus": {"bar": "missed, with an error in a change of 31%, against a bar of 22% and 143% for predicting no change", "least_change_taken_as_resolved": "37%"}, "dielectric constant κ": {"bar": "missed, with an error in a change of 23%, against a bar of 15% and 40% for predicting no change", "least_change_taken_as_resolved": "27%"}, "mean bond length": {"bar": "missed, with an error in a change of 2.7% among films, against a bar of 2% and 22% for predicting no change", "least_change_taken_as_resolved": "4%"}, "mean coordination number": {"bar": "missed, with an error in a change of 13% (15% among films), against a bar of 10% and 69% for predicting no change", "least_change_taken_as_resolved": "17%"}}, "failed": {"refractive index": "an error in a change of 76%, against a bar of 3.5% and 18% for predicting no change"}}, "atoms_in_the_cell": {"H": 38, "N": 38, "Si": 50}, "density_g_per_cm3": 2.287, "youngs_modulus_gpa": 121.458, "mean_coordination": 3.545, "mean_bond_length_angstrom": 1.845, "formation_energy_ev_per_atom": -0.551, "pressure_gpa": 0.735, "static_dielectric_constant": 7.269, "refractive_index": 2.24, "bulk_modulus_gpa": 82.909, "shear_modulus_gpa": 48.357, "electronic_dielectric_constant": 4.559, "hse06_gap_between_levels_at_gamma_ev": 1.71, "failures": [], "structure_from_the_learned_potential": {"cubic_cell_side_angstrom": 11.276, "positions_angstrom": {"H": [[10.522, 3.398, 7.857], [0.979, 10.3, 3.126], [6.52, 4.287, 4.142], [0.914, 3.923, 4.308], [7.11, 8.696, 0.333], [0.84, 2.995, 9.427], [9.397, 2.049, 9.29], [2.507, 8.597, 2.476], [4.23, 2.874, 3.621], [10.262, 10.605, 3.725], [5.242, 0.255, 2.656], [1.555, 1.352, 8.658], [10.008, 3.42, 4.317], [8.277, 6.329, 5.512], [9.618, 6.643, 1.041], [7.071, 0.309, 4.676], [9.756, 8.445, 10.997], [4.929, 4.681, 5.202], [8.504, 10.189, 5.272], [5.069, 4.796, 10.828], [10.033, 7.083, 6.48], [0.5, 0.656, 6.398], [8.988, 11.123, 7.821], [9.382, 11.149, 10.702], [2.862, 3.316, 5.547], [0.862, 2.915, 6.236], [5.743, 6.744, 8.625], [8.237, 2.012, 3.553], [0.866, 1.266, 3.729], [10.904, 4.983, 6.071], [3.08, 9.289, 8.743], [7.467, 6.019, 0.535], [0.252, 8.125, 2.457], [0.794, 9.319, 1.331], [7.266, 10.305, 2.371], [9.286, 11.115, 1.79], [9.922, 1.163, 5.07], [10.857, 3.969, 10.728]], "N": [[3.304, 6.777, 8.957], [3.701, 8.015, 4.459], [6.573, 8.068, 4.652], [6.458, 3.978, 1.606], [4.745, 10.554, 4.963], [5.226, 8.912, 9.744], [1.446, 4.845, 7.954], [4.588, 8.564, 6.934], [3.237, 9.66, 0.357], [0.851, 3.921, 1.699], [1.129, 10.192, 8.267], [3.442, 3.088, 9.089], [6.815, 10.117, 6.865], [8.043, 9.141, 9.191], [0.875, 7.296, 4.874], [5.11, 8.856, 2.226], [3.031, 6.081, 6.199], [5.177, 2.193, 11.085], [2.407, 10.362, 5.762], [3.388, 6.903, 0.8], [3.684, 4.14, 1.51], [2.356, 5.784, 3.275], [5.117, 6.176, 2.926], [9.222, 4.042, 1.398], [10.921, 9.493, 6.056], [3.594, 0.234, 9.695], [2.295, 2.211, 0.071], [7.859, 1.683, 0.525], [1.367, 8.086, 10.359], [7.095, 0.67, 9.268], [2.053, 4.99, 10.66], [1.035, 7.591, 7.588], [5.772, 10.862, 0.246], [9.52, 8.109, 4.097], [10.771, 1.711, 0.745], [10.692, 5.732, 3.143], [1.052, 11.028, 10.783], [7.906, 6.097, 2.965]], "Si": [[0.584, 8.642, 8.883], [4.119, 8.301, 8.566], [7.659, 6.159, 10.338], [3.665, 1.86, 10.284], [7.863, 2.997, 6.561], [9.099, 2.33, 4.708], [3.268, 0.234, 4.677], [6.911, 4.023, 9.499], [8.024, 2.08, 8.713], [9.604, 8.33, 9.506], [9.346, 0.728, 0.62], [8.185, 5.054, 7.75], [1.846, 0.073, 9.279], [7.701, 10.568, 8.308], [3.753, 9.29, 5.636], [4.575, 5.298, 6.496], [6.834, 8.371, 10.193], [4.84, 3.595, 8.19], [3.644, 5.749, 2.12], [1.931, 3.944, 9.283], [2.217, 3.836, 0.687], [3.59, 8.489, 1.505], [0.908, 10.536, 6.592], [6.487, 5.108, 2.925], [8.066, 7.182, 4.32], [1.534, 9.487, 0.101], [5.095, 3.753, 0.599], [9.735, 5.962, 9.336], [2.523, 6.673, 10.561], [11.007, 7.355, 3.575], [7.787, 3.416, 0.672], [9.33, 5.646, 2.082], [9.772, 9.707, 4.77], [10.728, 3.425, 0.8], [0.007, 7.811, 6.257], [6.501, 1.006, 10.9], [1.123, 1.034, 0.678], [6.436, 6.454, 7.333], [6.11, 0.003, 5.767], [2.515, 6.774, 4.699], [3.928, 2.448, 5.009], [5.206, 7.809, 3.607], [4.452, 10.249, 10.58], [5.865, 10.401, 1.937], [5.667, 2.178, 6.512], [1.676, 0.31, 2.901], [6.295, 8.505, 6.412], [0.264, 4.03, 6.995], [2.195, 6.34, 7.665], [0.885, 4.819, 3.158]]}}, "structure_relaxed_by_dft": {"cubic_cell_side_angstrom": 11.276, "positions_angstrom": {"H": [[10.514, 3.378, 7.82], [0.981, 10.275, 3.11], [6.49, 4.254, 4.183], [0.88, 3.934, 4.33], [7.139, 8.65, 0.317], [0.838, 2.967, 9.424], [9.435, 2.086, 9.311], [2.495, 8.636, 2.483], [4.263, 2.85, 3.594], [10.286, 10.612, 3.716], [5.195, 0.262, 2.632], [1.54, 1.373, 8.642], [10.023, 3.451, 4.3], [8.287, 6.353, 5.553], [9.532, 6.693, 1.031], [7.089, 0.343, 4.693], [9.821, 8.511, 10.977], [4.897, 4.679, 5.186], [8.481, 10.194, 5.244], [5.091, 4.808, 10.85], [10.045, 7.063, 6.491], [0.493, 0.676, 6.382], [9.012, 11.143, 7.834], [9.391, 11.128, 10.723], [2.861, 3.302, 5.516], [0.876, 2.922, 6.188], [5.74, 6.748, 8.603], [8.217, 2.051, 3.554], [0.838, 1.256, 3.727], [10.887, 4.988, 6.06], [3.073, 9.277, 8.732], [7.41, 5.97, 0.565], [0.265, 8.217, 2.448], [0.794, 9.299, 1.332], [7.262, 10.313, 2.371], [9.258, 11.103, 1.844], [9.91, 1.178, 5.052], [10.876, 3.884, 10.719]], "N": [[3.295, 6.757, 8.964], [3.713, 8.011, 4.447], [6.587, 8.067, 4.654], [6.458, 3.949, 1.637], [4.748, 10.568, 4.974], [5.23, 8.9, 9.734], [1.427, 4.836, 7.944], [4.59, 8.576, 6.927], [3.242, 9.662, 0.342], [0.854, 3.907, 1.71], [1.118, 10.198, 8.254], [3.436, 3.101, 9.106], [6.809, 10.126, 6.879], [8.05, 9.119, 9.185], [0.878, 7.3, 4.855], [5.113, 8.86, 2.22], [3.033, 6.081, 6.197], [5.172, 2.187, 11.099], [2.4, 10.364, 5.739], [3.373, 6.909, 0.816], [3.682, 4.138, 1.514], [2.365, 5.773, 3.283], [5.134, 6.176, 2.918], [9.236, 4.043, 1.4], [10.921, 9.488, 6.036], [3.594, 0.239, 9.682], [2.292, 2.206, 0.08], [7.867, 1.676, 0.53], [1.378, 8.091, 10.343], [7.117, 0.698, 9.27], [2.043, 4.989, 10.666], [1.062, 7.605, 7.563], [5.776, 10.859, 0.233], [9.524, 8.112, 4.081], [10.776, 1.679, 0.799], [10.73, 5.778, 3.067], [1.067, 11.036, 10.777], [7.921, 6.049, 3.011]], "Si": [[0.584, 8.636, 8.866], [4.12, 8.283, 8.558], [7.606, 6.088, 10.368], [3.66, 1.859, 10.288], [7.881, 3.042, 6.589], [9.098, 2.368, 4.707], [3.269, 0.239, 4.663], [6.82, 4.013, 9.514], [8.062, 2.123, 8.734], [9.621, 8.32, 9.5], [9.346, 0.7, 0.656], [8.214, 5.098, 7.831], [1.841, 0.083, 9.257], [7.719, 10.571, 8.316], [3.756, 9.294, 5.628], [4.58, 5.303, 6.478], [6.826, 8.329, 10.175], [4.824, 3.605, 8.188], [3.649, 5.75, 2.122], [1.912, 3.944, 9.286], [2.213, 3.835, 0.69], [3.582, 8.507, 1.51], [0.901, 10.548, 6.57], [6.485, 5.082, 2.963], [8.085, 7.174, 4.332], [1.532, 9.488, 0.099], [5.097, 3.748, 0.614], [9.741, 5.953, 9.456], [2.509, 6.676, 10.567], [11.028, 7.394, 3.537], [7.796, 3.4, 0.715], [9.326, 5.663, 2.064], [9.766, 9.718, 4.755], [10.736, 3.394, 0.812], [0.009, 7.807, 6.244], [6.503, 1.01, 10.9], [1.133, 1.019, 0.696], [6.44, 6.445, 7.319], [6.116, 0.016, 5.772], [2.52, 6.777, 4.694], [3.948, 2.445, 4.99], [5.223, 7.811, 3.601], [4.453, 10.246, 10.56], [5.855, 10.41, 1.929], [5.67, 2.189, 6.529], [1.665, 0.296, 2.91], [6.302, 8.508, 6.419], [0.258, 4.018, 6.967], [2.191, 6.328, 7.665], [0.888, 4.816, 3.163]]}}, "run_times": ["melt and quenches on learned NEPs in LAMMPS, and an anneal on PET-MAD-S 1.6, 6 runs (126 to 127 atoms): 3,906 to 7,007 s each on 4 vCPUs (AMD EPYC, Intel Xeon).", "r²SCAN+rVV10 relaxation in VASP, 6 runs (126 to 127 atoms): 265 to 2,026 s each on 16 vCPUs (AMD EPYC, Intel Xeon).", "r²SCAN response to a field in VASP, 4 runs (126 to 127 atoms): 653 to 1,407 s each on 16 vCPUs (AMD EPYC, Intel Xeon).", "r²SCAN+rVV10 force constants in VASP, 4 runs (126 to 127 atoms): 495 to 834 s each on 16 vCPUs (AMD EPYC, Intel Xeon).", "r²SCAN+rVV10 elastic constants in VASP, 6 runs (126 to 127 atoms): 649 to 1,438 s each on 16 vCPUs (AMD EPYC, Intel Xeon).", "HSE06 levels in VASP, 4 runs (126 to 127 atoms): 78 to 173 s each on 16 vCPUs (AMD EPYC).", "r²SCAN optical spectrum in VASP, 4 runs (126 to 127 atoms): 341 to 612 s each on 16 vCPUs (AMD EPYC, Intel Xeon)."]}